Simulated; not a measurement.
{"formula": "Sc2VRh5B2", "space_group": "P4/mbm", "property": "magnetic moments under pressure", "method": {"name": "r²SCAN, from cells of slightly less and more volume with the shape and atoms relaxed, at 0 K", "program": "dft", "known_error": "In our tests of r²SCAN on three strongly magnetic metals, the net moment's fall with pressure was within 12% of the measured one in two of them, but three times too small in YFe₂, and in 29 crystals whose d ln m/d ln V was 1 or more, another meta-GGA found no magnetic order in half, and typically differed by a factor of two in the rest."}, "notes": ["The remaining notes are on the crystal's structure and ground state.", "A non-collinear magnetic order, of which none was calculated, may be lower.", "r²SCAN can give a metal moments that are too large, or that the real one lacks, and can choose the wrong order."], "caution": "The crystal's structure or ground state is in some doubt; see the notes after the results.", "structure": {"cell": {"a": 9.313, "c": 3.055}, "sites": [["Sc", "4g", 0.1753, 0.6753, 0], ["V", "2a", 0, 0, 0], ["Rh", "2c", 0, 0.5, 0.5], ["Rh", "8j", 0.0712, 0.2185, 0.5], ["B", "4g", 0.377, 0.877, 0]], "relaxed_in": "r²SCAN", "starting_structure": "a calculated one from the Materials Cloud three-dimensional crystals database, as copied in the data set Massive Atomic Diversity"}, "values": {"log_moment_slope_with_log_volume": 1.71, "hydrostatic_bulk_modulus_GPa": 212}, "ground_state": {"method": "r²SCAN", "program": "dft", "energy_above_hull_meV_per_atom": 39, "magnetic_order": "antiferromagnetic"}, "notes_on_the_results": {"notes": ["With 2% less and more volume (steps of 0.02 in ln V), and the shape and atoms relaxed, in the same magnetic order, the pressure changes by +4.44 and −4.03 GPa, which is a bulk modulus of 212 GPa. Each 1% of volume changes a by 0.34% and c by 0.32%.", "The integral of the spin density's size, which is 0.18 μB per atom, changes by −3.27% when squeezed and by +3.56% when stretched, so d ln m/d ln V is 1.71.", "The remaining notes are on the crystal's structure and ground state.", "In its magnetic order, a distortion shifts atoms by up to 0.07 Å, which is averaged out in the structure that is given."]}, "run_times": {"this_property": ["r²SCAN relaxation in a fixed cell, 7 runs (80 atoms, 96 k-points, spin-polarised): from 5.5 min (3 steps) to 9.7 min (4 steps) on 16 vCPUs (AMD EPYC), summing to 52 min."]}}